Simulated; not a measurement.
{"series": "dissociative adsorption, as the cover of the other sites changes (reaction: SiH₂Cl₂(g) → SiHCl₂* + H*; crystal: Si; face: (001)-2×1; at neighbouring atoms of two dimers in one row (bare Si and bare Si))", "what_changes": "the cover of the other sites", "about": "These values are gathered from the members' own records, and the series may have further members that aren't given here. A pair of members is compared in the methods that have both. The methods disagree on it if two put it in opposite orders, each by more than any stated margin, and it's otherwise too close to tell if one is within that margin. Signs are counted likewise. A percentage is null where the mean size is within the margin. Agreement between methods doesn't show that they're right.", "quantities": [{"quantity": "the barrier from the lowest earlier minimum on the surface to the saddle, in eV"}, {"quantity": "the largest rise on the whole way from the reactants to the products, any desorption included, in eV"}, {"quantity": "the saddle's energy from the gas, in eV"}, {"quantity": "the adsorption energy, in eV", "methods_and_checks": ["Plane-wave PAW DFT on slabs in the DFT code, with no zero-point terms. A learned potential proposed the structures, r²SCAN+rVV10 converged them, and any other method is a single point on those. This sort of step missed our check against measurements. Against 3 measured activation energies of hydrides' and HCl's sticking on Si(001) and Ge(001), with zero-point terms added and the lowest of our mechanisms for each, r²SCAN+rVV10 was off by 0.33 eV on average (98% of their mean size), and too low in each. On the same structures the error was 0.26 eV (77%) in HSE06-D3(BJ), 0.21 eV (62%) in rev-vdW-DF2, 0.19 eV (57%) in RPBE. An apparent activation energy of sticking is only a rough measure of the saddle's energy from the gas. RPBE has no dispersion term, so can put a state that dispersion binds, as it does a large adsorbed molecule, far too high. The methods' agreement is therefore also counted without it."], "members": [{"member": "H", "note": "Its own record lists a doubt.", "r²SCAN+rVV10": -0.38, "HSE06-D3(BJ)": -0.58, "rev-vdW-DF2": -0.47, "RPBE": 0.1}, {"member": "none", "note": "Its own record lists a doubt.", "r²SCAN+rVV10": -0.49, "HSE06-D3(BJ)": -0.69, "rev-vdW-DF2": -0.49, "RPBE": 0.27}], "agreement": {"margin": 0.03, "all methods but RPBE": {"on_each_member's_sign": {"agree": 2, "disagree": 0}, "on_each_pair's_order": {"agree": 0, "disagree": 0, "too_close_to_tell": 1}}, "all methods": {"on_each_member's_sign": {"agree": 0, "disagree": 2}, "on_each_pair's_order": {"agree": 0, "disagree": 1}}, "HSE06-D3(BJ) against r²SCAN+rVV10": {"on_each_member's_sign": {"agree": 2, "disagree": 0}, "on_each_pair's_order": {"agree": 1, "disagree": 0}, "mean_difference": -0.2, "mean_absolute_difference_as_percent_of_the_mean_size": 46.0, "mean_absolute_difference_in_changes_between_members_as_percent_of_their_mean_size": 0.0}, "rev-vdW-DF2 against r²SCAN+rVV10": {"on_each_member's_sign": {"agree": 2, "disagree": 0}, "on_each_pair's_order": {"agree": 0, "disagree": 0, "too_close_to_tell": 1}, "mean_difference": -0.045, "mean_absolute_difference_as_percent_of_the_mean_size": 10.3, "mean_absolute_difference_in_changes_between_members_as_percent_of_their_mean_size": 81.8}, "RPBE against r²SCAN+rVV10": {"on_each_member's_sign": {"agree": 0, "disagree": 2}, "on_each_pair's_order": {"agree": 0, "disagree": 1}, "mean_difference": 0.62, "mean_absolute_difference_as_percent_of_the_mean_size": 142.5, "mean_absolute_difference_in_changes_between_members_as_percent_of_their_mean_size": 254.5}}}, {"quantity": "the reaction energy, in eV", "methods_and_checks": ["Plane-wave PAW DFT on slabs in the DFT code, with no zero-point terms. A learned potential proposed the structures, r²SCAN+rVV10 converged them, and any other method is a single point on those. This sort of step missed our check against measurements. Against 3 measured activation energies of hydrides' and HCl's sticking on Si(001) and Ge(001), with zero-point terms added and the lowest of our mechanisms for each, r²SCAN+rVV10 was off by 0.33 eV on average (98% of their mean size), and too low in each. On the same structures the error was 0.26 eV (77%) in HSE06-D3(BJ), 0.21 eV (62%) in rev-vdW-DF2, 0.19 eV (57%) in RPBE. An apparent activation energy of sticking is only a rough measure of the saddle's energy from the gas. RPBE has no dispersion term, so can put a state that dispersion binds, as it does a large adsorbed molecule, far too high. The methods' agreement is therefore also counted without it."], "members": [{"member": "H", "note": "Its own record lists a doubt.", "r²SCAN+rVV10": -2.59, "HSE06-D3(BJ)": -2.78, "rev-vdW-DF2": -2.57, "RPBE": -1.88}, {"member": "none", "note": "Its own record lists a doubt. In RPBE another of its products lies lower.", "r²SCAN+rVV10": -2.36, "HSE06-D3(BJ)": -2.45, "rev-vdW-DF2": -1.97, "RPBE": -1.3}], "agreement": {"margin": 0.03, "all methods but RPBE": {"on_each_member's_sign": {"agree": 2, "disagree": 0}, "on_each_pair's_order": {"agree": 1, "disagree": 0}}, "all methods": {"on_each_member's_sign": {"agree": 2, "disagree": 0}, "on_each_pair's_order": {"agree": 1, "disagree": 0}}, "HSE06-D3(BJ) against r²SCAN+rVV10": {"on_each_member's_sign": {"agree": 2, "disagree": 0}, "on_each_pair's_order": {"agree": 1, "disagree": 0}, "mean_difference": -0.14, "mean_absolute_difference_as_percent_of_the_mean_size": 5.7, "mean_absolute_difference_in_changes_between_members_as_percent_of_their_mean_size": 43.5}, "rev-vdW-DF2 against r²SCAN+rVV10": {"on_each_member's_sign": {"agree": 2, "disagree": 0}, "on_each_pair's_order": {"agree": 1, "disagree": 0}, "mean_difference": 0.205, "mean_absolute_difference_as_percent_of_the_mean_size": 8.3, "mean_absolute_difference_in_changes_between_members_as_percent_of_their_mean_size": 160.9}, "RPBE against r²SCAN+rVV10": {"on_each_member's_sign": {"agree": 2, "disagree": 0}, "on_each_pair's_order": {"agree": 1, "disagree": 0}, "mean_difference": 0.885, "mean_absolute_difference_as_percent_of_the_mean_size": 35.8, "mean_absolute_difference_in_changes_between_members_as_percent_of_their_mean_size": 152.2}}}]}